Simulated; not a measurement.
{"formula": "La2MgCo", "space_group": "P4/mmm", "property": "relaxed structure and formation energy", "method": {"name": "r²SCAN", "program": "dft", "known_error": "On magnetic metals in our tests, it missed measured formation enthalpies by 0.08 eV per atom and volumes by 2% on average. Its competing phases and elements may have used any of our builds. Put on one zero, their energies agreed within 0.13 meV per atom in nine of ten, but about one magnetic run in fifty ended in another state."}, "notes": ["A learned potential took the relaxation's first steps, and DFT finished it. No distortion of lower symmetry was looked for, except any that an order of spins or orbitals brings, so the crystal may be unstable against one.", "The hull is built from a list of measured and predicted phases of these elements, in the same method. Most of those were relaxed by a learned potential and then loosely by DFT, which in a few left the potential's cell as it was.", "In our tests the cohesive energies of 22 transition metals missed by 0.4 eV per atom on average, and a compound carries its elements' errors in proportion.", "The states at the Fermi level are averaged over about 0.1 eV.", "The formation energy is relative to double hcp La, hcp Mg and ferromagnetic fcc Co (lower in r²SCAN than its usual form).", "r²SCAN puts the magnetic metals Cr, Fe and Co too low in energy beside many of their compounds, so one that has been made can seem unstable, most of all where that element is among its competing phases. In our tests, the formation energies of CoSb, Co₂P, Zr₂Co, HfCo₂, FeGe, FeSi and Cr₃Si lay about 0.1 to 0.2 eV per atom above measured ones, but those of Pt's alloys with Cr or Fe (CrPt₃, FePt, FePt₃ and Fe₃Pt) lay about as far below.", "r²SCAN can give a metal moments that are too large, or that the real one lacks, and can choose the wrong order."], "values": {"formation_energy_eV_per_atom": -0.045, "energy_above_hull_meV_per_atom": 53, "cohesive_energy_eV_per_atom": 3.62, "band_gap_eV": 0.0, "states_at_fermi_level_per_eV_per_atom": 0.64, "unenhanced_sommerfeld_coefficient_mJ_per_K2_per_mol_of_atoms": 1.51, "density_g_per_cm3": 5.47, "volume_Å3_per_atom": 27.41, "magnetic_order": "ferromagnetic", "kind_of_order_is_decided_in_this_method": true, "net_moment_μB_per_formula_unit": 1.02, "dimensions_of_bonding": 3, "is_polar": false, "nearest_neighbours_Å": {"La–Co": 3.07, "La–Mg": 3.57}, "neighbours": {"La": "4 Co at 3.07 Å, 5 La (1 at 3.45 and 4 at 3.60 Å) and 4 Mg at 3.57 Å", "Mg": "8 La at 3.57 Å and 4 Mg at 3.60 Å [cuboctahedron]", "Co": "8 La at 3.07 Å [cube]"}, "shortest_distances_of_other_pairs_Å": {"Co–Co": 3.6}, "lowest_mixture_of_other_formulas": [{"formula": "LaCo", "space_group": "P6_3/mmc", "share_of_atoms": 0.5, "formation_energy_eV_per_atom": -0.07, "structure_is_from": "our own calculations"}, {"formula": "LaMg", "space_group": "Pm-3m", "share_of_atoms": 0.5, "formation_energy_eV_per_atom": -0.125, "structure_is_from": "the Materials Project"}], "energy_above_that_mixture_meV_per_atom": 53}, "structure": {"cell": {"a": 3.598, "c": 8.467}, "sites": [["La", "2g", 0, 0, 0.2965], ["Mg", "1c", 0.5, 0.5, 0], ["Co", "1d", 0.5, 0.5, 0.5]], "relaxed_in": "r²SCAN", "before_relaxation": {"source": "a calculated one from the Alexandria database", "space_group": "P4/mmm", "cell": {"a": 3.558, "c": 8.351}, "sites": [["La", "2g", 0, 0, 0.3024], ["Mg", "1c", 0.5, 0.5, 0], ["Co", "1d", 0.5, 0.5, 0.5]]}}, "notes_on_the_results": {"notes": ["Another structure of this formula, one from Alexandria in space group C2/m, is level with the crystal, and its volume is about 3% larger."]}, "run_times": {"relaxation_and_ground_state": ["The learned potential PET-OMat, first guess at the structure, which DFT may not use (4 atoms): 9 s on 4 vCPUs (Intel Xeon).", "r²SCAN single point, 13 runs: from 7 s (4 atoms, 100 k-points, spin-polarised) to 48 s (16 atoms, 98 k-points, spin-polarised, light settings) on 4 vCPUs (Intel Xeon), summing to 4.0 min.", "r²SCAN single point, 3 runs (spin-polarised): from 20 s (16 atoms, 128 k-points, light settings) to 2.7 min (16 atoms, 484 k-points) on 16 vCPUs (Intel Xeon), summing to 3.4 min.", "r²SCAN relaxation (4 atoms, 384 k-points, spin-polarised, 6 steps): 30 s on 4 vCPUs (Intel Xeon).", "r²SCAN relaxation, 4 runs (spin-polarised, 5 steps): from 14 s (4 atoms, 1,960 k-points) to 27 s (4 atoms, 1,936 k-points) on 16 vCPUs, summing to 86 s.", "r²SCAN single point with band energies (4 atoms, 1,936 k-points, bands at 205 k-points, spin-polarised): 15 s on 16 vCPUs (Intel Xeon).", "Together these used 1.7 vCPU-hours."]}}